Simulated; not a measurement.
{"material": "AlN with La on 16.7% of the cation sites, with the dopants in quasi-random arrangement 4, stress-free", "series": ["AlN with 8 La on cation sites, in a cell of 48 formula units, stress-free: the dopants' arrangement changes", "AlN with 8 X on cation sites, in a cell of 48 formula units, with the dopants in quasi-random arrangement 4, stress-free: the element X changes", "AlN with n La on cation sites, in a cell of 48 formula units, with the dopants in quasi-random arrangement 4, stress-free: the number n changes"], "method": "Plane-wave PAW DFT in our DFT code, with static nuclei, in a neutral periodic cell of 48 formula units, Al40La8N48. Structures were searched with the learned potential PET-MAD, which also proposed the steps, and relaxed on r²SCAN+rVV10's forces at the k-point (¼, ¼, ¼). Values in r²SCAN, PBEsol and LDA are each relaxed again in that functional, on its own lattice, and HSE06's are single points on the r²SCAN+rVV10 structures. Energies, gaps and charges are taken on four k-points that include Γ, after a search for lower electronic states, which also tries spin in the main method, and in the others if the gap is narrow. A gap is between the last filled and the first empty level there, a defect's included. The smooth cutoff is centred at 570 eV, or 510 eV in HSE06. The cell's size and c/a are free, and it keeps its hexagonal or cubic shape. The cations are in one fixed quasi-random arrangement. Coordinations are Hoppe's effective ones, with their weighted bond lengths. The layered structure is the wurtzite's own cell, relaxed with each column's mean buckling held at zero, so it needn't be a minimum. Rock salt and zinc blende have a quasi-random arrangement of their own. Two cells' levels are lined up by the mean electrostatic potential at their N atoms. There is no vibrational, surface or interface energy.", "known_errors": ["The checks against measurements give mean differences, for r²SCAN+rVV10 unless another method is named. Our marks were set beforehand. A value's is in brackets, and changes between compositions or stresses have to be within 50% of their size, with 80% going the right way.", "The lattice constant a, against AlScN and GaScN films: 0.8% off on 13 values (mark 1%); the changes are 31% off; 9 of 9 go the right way. This met our marks.", "The ratio c/a, against AlScN, AlBN, GaScN and ZnMgO films: 0.9% off on 20 values (mark 1.5%); the changes are 33% off; 12 of 12 go the right way. This met our marks.", "The HSE06 gap, against AlScN, AlBN, AlYN and ZnMgO films: 12% off on 13 values (mark 10%); the changes are 39% off; 7 of 8 go the right way. This missed our marks.", "The dopant's share past which rock salt is lower than wurtzite, against where it first appears in films: 33% off on 4 values (mark 25%). This missed our marks. It's 49% against 35 to 40% in AlScN, 37% against 58% in ZnMgO, and 19% against 30% in AlCrN.", "Other dopants weren't checked, nor the effects of vacancies or strain.", "VASP's r²SCAN+rVV10 differs by 1% on 7 energies (of 339 meV per formula unit on average).", "In undoped crystals, on 33 energies (of 350 meV per formula unit on average), the differences from the RPA are 3% for r²SCAN+rVV10, 5% for r²SCAN, 9% for PBEsol, 6% for LDA and 4% for HSE06.", "A doped cell's stress-free phases are searched twice, the second time harder. So a lower form may remain.", "Another quasi-random arrangement of the dopants changed 36 energies between phases by 5% on average, and 27 meV per formula unit at most."], "energy_over_the_wurtzite_phase_meV_per_formula_unit": {"layered hexagonal (held flat)": {"r²SCAN+rVV10": 270.0, "r²SCAN": 274.4, "PBEsol": 226.9, "LDA": 230.9, "HSE06": 264.7, "methods_agree_on_the_sign": "yes"}, "zinc blende": {"r²SCAN+rVV10": 49.3, "r²SCAN": 49.8, "PBEsol": 48.4, "LDA": 48.6, "HSE06": 54.8, "methods_agree_on_the_sign": "yes"}}, "lowest_of_these": {"r²SCAN+rVV10": "wurtzite", "r²SCAN": "wurtzite", "PBEsol": "wurtzite", "LDA": "wurtzite", "HSE06": "wurtzite"}, "changes": {"from": "AlN with La on 16.7% of the cation sites, stress-free", "the wurtzite phase's own energy, in meV per formula unit": {"r²SCAN+rVV10": 28.0, "r²SCAN": 27.9, "PBEsol": 25.5, "LDA": 26.0, "HSE06": 29.0, "methods_agree_on_the_sign": "yes"}, "the layered hexagonal (held flat) phase's energy over the wurtzite phase's, in meV per formula unit": {"r²SCAN+rVV10": -61.6, "r²SCAN": -62.5, "PBEsol": -50.1, "LDA": -52.4, "HSE06": -59.5, "methods_agree_on_the_sign": "yes"}, "the zinc blende phase's energy over the wurtzite phase's, in meV per formula unit": {"r²SCAN+rVV10": -6.6, "r²SCAN": -6.6, "PBEsol": -6.7, "LDA": -6.5, "HSE06": -7.6, "methods_agree_on_the_sign": "yes"}, "the wurtzite phase's gap, in eV": {"r²SCAN+rVV10": -0.12, "r²SCAN": -0.11, "PBEsol": -0.09, "LDA": -0.12, "HSE06": -0.11, "methods_agree_on_the_sign": "yes"}, "the wurtzite phase's last filled and first empty levels, in eV": {"HSE06": [0.06, -0.05]}}, "phases": {"wurtzite": {"search": "PET-MAD relaxed 51 starts, of which 51 kept this phase, and r²SCAN+rVV10 refined 2.", "r²SCAN+rVV10": {"a_A": 3.255, "c_A": 5.163, "c_over_a": 1.586, "mean_u": 0.3848, "least_and_most_buckling_of_a_column_A": [0.37, 0.72], "volume_per_cation_site_A3": 23.68, "by_element": {"Al": {"coordination": 3.9, "bond_A": 1.915, "bader_charge_e": 2.48}, "La": {"coordination": 4.0, "bond_A": 2.327, "bader_charge_e": 1.79}, "N": {"coordination": 3.5, "bond_A": 1.923, "bader_charge_e": -2.37}}}, "r²SCAN": {"a_A": 3.26, "c_A": 5.173}, "PBEsol": {"a_A": 3.261, "c_A": 5.156}, "LDA": {"a_A": 3.235, "c_A": 5.114}, "gap_eV": {"r²SCAN+rVV10": 2.7, "r²SCAN": 2.73, "PBEsol": 2.17, "LDA": 2.24, "HSE06": 3.51}}, "layered hexagonal (held flat)": {"r²SCAN+rVV10": {"a_A": 3.409, "c_A": 4.605, "c_over_a": 1.351, "mean_u": 0.5, "least_and_most_buckling_of_a_column_A": [0.0, 0.0], "volume_per_cation_site_A3": 23.17, "by_element": {"Al": {"coordination": 4.0, "bond_A": 1.935, "bader_charge_e": 2.49}, "La": {"coordination": 4.5, "bond_A": 2.355, "bader_charge_e": 1.79}, "N": {"coordination": 3.5, "bond_A": 1.938, "bader_charge_e": -2.38}}}, "r²SCAN": {"a_A": 3.406, "c_A": 4.656}, "PBEsol": {"a_A": 3.432, "c_A": 4.52}, "LDA": {"a_A": 3.407, "c_A": 4.474}, "gap_eV": {"r²SCAN+rVV10": 2.11, "r²SCAN": 2.19, "PBEsol": 1.76, "LDA": 1.72, "HSE06": 2.79}, "last_filled_and_first_empty_levels'_shifts_from_the_wurtzite_phase_eV": {"HSE06": [0.47, -0.25]}}, "rock salt": {"search": "PET-MAD relaxed 27 starts, of which 0 kept this phase, and r²SCAN+rVV10 refined 2.", "not_found": "In r²SCAN+rVV10 it distorted past our own limit of 0.40 Å rms. It ended 0.51 Å rms from that lattice's sites. That end lies at +417.0 meV per formula unit from the wurtzite phase."}, "zinc blende": {"search": "PET-MAD relaxed 51 starts, of which 51 kept this phase, and r²SCAN+rVV10 refined 2.", "r²SCAN+rVV10": {"a_A": 4.558, "volume_per_cation_site_A3": 23.67, "by_element": {"Al": {"coordination": 3.9, "bond_A": 1.916, "bader_charge_e": 2.48}, "La": {"coordination": 4.0, "bond_A": 2.325, "bader_charge_e": 1.78}, "N": {"coordination": 3.5, "bond_A": 1.923, "bader_charge_e": -2.36}}}, "r²SCAN": {"a_A": 4.565}, "PBEsol": {"a_A": 4.561}, "LDA": {"a_A": 4.525}, "gap_eV": {"r²SCAN+rVV10": 2.59, "r²SCAN": 2.62, "PBEsol": 2.03, "LDA": 2.12, "HSE06": 3.38}, "last_filled_and_first_empty_levels'_shifts_from_the_wurtzite_phase_eV": {"HSE06": [0.09, -0.05]}}}, "r²SCAN+rVV10_structure_of_the_wurtzite_phase": {"cell_A": [[9.765, 0.0, 0.0], [0.0, 11.275, 0.0], [0.0, 0.0, 10.326]], "fractional_positions": {"Al": "0.9916 0.9966 0.9960; 0.1517 0.2521 0.0021; 0.9991 0.1612 0.2394; 0.1602 0.4225 0.2599; 0.9911 0.9889 0.4919; 0.0006 0.1636 0.7577; 0.1559 0.4165 0.7543; 0.9909 0.4979 0.9981; 0.1538 0.7548 0.9942; 0.0127 0.6699 0.2477; 0.1581 0.9203 0.2589; 0.9980 0.5093 0.5001; 0.1636 0.7524 0.4978; 0.0035 0.6647 0.7465; 0.1516 0.9119 0.7421; 0.3232 0.1693 0.2679; 0.4861 0.4143 0.2745; 0.3286 0.9929 0.5204; 0.4937 0.2601 0.5205; 0.3253 0.1735 0.7554; 0.5018 0.4285 0.7390; 0.5079 0.7477 0.9783; 0.3247 0.6626 0.2605; 0.3248 0.5101 0.5039; 0.4976 0.7387 0.5222; 0.3266 0.6769 0.7442; 0.5087 0.9101 0.7485; 0.6894 0.9888 0.9874; 0.8510 0.2509 0.9886; 0.8466 0.4136 0.2437; 0.8282 0.2621 0.5097; 0.6778 0.1673 0.7527; 0.8375 0.4185 0.7495; 0.6786 0.4985 0.9899; 0.8503 0.7491 0.9878; 0.8566 0.9075 0.2357; 0.6690 0.4992 0.5085; 0.8400 0.7427 0.5049; 0.6751 0.6625 0.7499; 0.8394 0.9140 0.7534", "La": "0.1461 0.2423 0.4922; 0.3240 0.9882 0.9864; 0.5099 0.2637 0.9960; 0.3253 0.5204 0.0023; 0.4908 0.9025 0.2548; 0.6793 0.1778 0.2504; 0.6743 0.0061 0.4955; 0.6793 0.6569 0.2385", "N": "0.0071 0.0006 0.1820; 0.1606 0.2544 0.2117; 0.9413 0.1433 0.4197; 0.1604 0.4414 0.4426; 0.9942 0.0028 0.6802; 0.1605 0.2518 0.7111; 0.0032 0.1577 0.9411; 0.1339 0.4063 0.9373; 0.0013 0.5073 0.1880; 0.1730 0.7543 0.1922; 0.0013 0.6669 0.4372; 0.1627 0.9195 0.4472; 0.9974 0.5021 0.6870; 0.1611 0.7507 0.6807; 0.0068 0.6569 0.9328; 0.1244 0.9023 0.9213; 0.3051 0.0151 0.2142; 0.4651 0.2617 0.2207; 0.3593 0.1503 0.4561; 0.4930 0.4268 0.4622; 0.3266 0.9990 0.7110; 0.4976 0.2543 0.7103; 0.3078 0.1853 0.9340; 0.5204 0.4502 0.9136; 0.3270 0.4996 0.2296; 0.4703 0.7178 0.1567; 0.3325 0.6722 0.4475; 0.4752 0.8964 0.4854; 0.3238 0.5055 0.6973; 0.5050 0.7409 0.7045; 0.3251 0.7131 0.9200; 0.5358 0.9050 0.9321; 0.6960 0.9784 0.1731; 0.8724 0.2649 0.1678; 0.6602 0.2091 0.4753; 0.8387 0.4222 0.4363; 0.6736 0.9996 0.7139; 0.8442 0.2537 0.6952; 0.7032 0.1527 0.9365; 0.8342 0.4152 0.9340; 0.6631 0.4547 0.1791; 0.8745 0.7554 0.1674; 0.6665 0.6654 0.4695; 0.8577 0.8886 0.4203; 0.6760 0.4987 0.6896; 0.8390 0.7501 0.6927; 0.6835 0.6645 0.9443; 0.8438 0.9083 0.9331"}}, "run_times": ["one phase's search with PET-MAD, and its r²SCAN+rVV10 relaxations in our DFT code, 6 runs (96 atoms): 115 to 538 s each on 8 vCPUs (AMD EPYC, Intel Xeon).", "one route's r²SCAN+rVV10 relaxations and elastic bands in our DFT code, with starts and steps from PET-MAD (96 atoms): 1,122 s on 8 vCPUs (Intel Xeon).", "r²SCAN+rVV10 single points in our DFT code, with a search for lower electronic states and Bader charges (96 atoms): 456 s on 8 vCPUs (Intel Xeon).", "the phases, bands and saddle relaxed again in r²SCAN, in our DFT code, with steps from PET-MAD (96 atoms): 976 s on 8 vCPUs (Intel Xeon).", "r²SCAN single points in our DFT code, with a search for lower electronic states (96 atoms): 146 s on 8 vCPUs (Intel Xeon).", "the phases, bands and saddle relaxed again in PBEsol, in our DFT code, with steps from PET-MAD (96 atoms): 484 s on 8 vCPUs (AMD EPYC).", "PBEsol single points in our DFT code, with a search for lower electronic states (96 atoms): 85 s on 8 vCPUs (Intel Xeon).", "the phases, bands and saddle relaxed again in LDA, in our DFT code, with steps from PET-MAD (96 atoms): 459 s on 8 vCPUs (AMD EPYC).", "LDA single points in our DFT code, with a search for lower electronic states (96 atoms): 57 s on 8 vCPUs (AMD EPYC).", "HSE06 single points in our DFT code, with a search for lower electronic states (96 atoms): 30 s on one H100."]}